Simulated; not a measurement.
{"formula": "Pa2NHSe2", "space_group": "Ibam", "property": "band gap", "method": {"name": "HSE06, without phonons or spin–orbit coupling", "program": "The DFT code, with its own PAW data", "known_error": "We have no test on such magnets, and in our tests on four magnetic dioxides of actinides HSE06 missed the measured gap by 0.3 eV on average."}, "notes": ["HSE06 with spin–orbit coupling isn't set up here for magnets.", "Spin–orbit coupling, which is left out, splits a partly filled f shell, and may change this gap markedly.", "The remaining notes are on the crystal's structure and ground state.", "Few compounds of Pa have been made, so a missing competing phase is likelier than usual.", "A partly filled 5f shell has several states in r²SCAN, and a calculation can end in one that is up to 0.1 eV per atom above the lowest, with another gap and another ranking of the magnetic orders. In our tests, r²SCAN's volumes for metals with moments on uranium, plutonium or americium ran from 6% too small to 15% too large.", "The ground state's moments on protactinium are the spins alone, without the orbital moments that spin–orbit coupling brings. The real moments on protactinium, and their order, may be quite different, and in many such metals they vanish.", "DFT can miss strong correlation in the 5f bands of protactinium, so the real states at the Fermi level may be quite different.", "r²SCAN can give a metal moments that are too large, or that the real one lacks, and can choose the wrong order."], "caution": "The crystal's structure or ground state is in some doubt; see the notes after the results.", "structure": {"cell": {"a": 5.504, "b": 13.95, "c": 5.625}, "sites": [["Pa", "8j", 0.2263, 0.0954, 0], ["N", "4a", 0, 0, 0.25], ["H", "4b", 0.5, 0, 0.25], ["Se", "8j", 0.231, 0.3226, 0]], "relaxed_in": "r²SCAN", "starting_structure": "a calculated one from the Alexandria database"}, "values": {"band_gap_eV": 0.39, "gap_type": null, "least_direct_gap_eV": null, "band_gap_with_spin_orbit_eV": null, "sizes_of_the_largest_moments_within_atomic_spheres_μB": {"Pa": 0.81}}, "ground_state": {"method": "r²SCAN", "program": "dft", "energy_above_hull_meV_per_atom": 14, "band_gap_eV": 0.0, "band_gap_with_spin_orbit_eV": 0.0, "magnetic_order": "ferromagnetic", "kind_of_order_is_decided_in_this_method": false}, "notes_on_the_results": {"notes": ["By itself the majority spin has a gap of 0.39 eV, and the minority spin one of 1.83.", "The band edges were sought over the whole zone, but the least direct gap wasn't.", "HSE06's state is the lowest that the DFT code found in a search among other orbitals, spin states and valences, in the ground state's cell and magnetic order.", "It lies 0.3 meV per atom below the state that HSE06 reaches without a search, which has no gap.", "So the result hangs on a very small difference in energy.", "Its electrons have less symmetry than the structure, which wasn't relaxed in that state.", "A distortion would probably widen the gap.", "The search can miss a lower state, and doesn't try orders of the charges or orbitals that need a larger cell.", "The gap is from a k-mesh of 64 points, and changes by under 1% on one of 242.", "The remaining notes are on the crystal's structure and ground state.", "The magnetic order is undecided, since the lowest states are too close to rank with confidence.", "Spin–orbit coupling takes the ground state's density of states at the Fermi level from 0.29 to 0.53 per eV per atom. So large a change may come from a sharp peak, and is then unreliable."]}, "run_times": {"this_property": ["HSE06 single point (12 atoms, 64 k-points, spin-polarised): 58 s on 16 vCPUs (Intel Xeon).", "HSE06 search for a lower state of the electrons (12 atoms, 64 k-points, spin-polarised): 19 min on 16 vCPUs (Intel Xeon).", "HSE06 single point with a search for the band edges (12 atoms, 64 k-points, spin-polarised): 80 s on 16 vCPUs (Intel Xeon).", "HSE06 single point with a search for the band edges, on a denser k-mesh (12 atoms, 242 k-points, spin-polarised): 7.3 min on 16 vCPUs (Intel Xeon).", "Together these used 7.6 vCPU-hours."]}}